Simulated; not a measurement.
{"formula": "Rh2Al5", "space_group": "P6_3/mmc", "property": "core-level binding energy in X-ray photoemission", "of": {"line": "Al 2p3/2"}, "method": {"name": "HSE06 without the valence electrons' spin–orbit coupling, with a core electron lifted to the Fermi level on one atom in a supercell of 28 atoms, and the valence electrons relaxed (ΔSCF)", "program": "dft", "known_error": "In our tests without moments, this calculation in HSE06 missed 25 measured lines of B to Ti by 0.45 eV on average, mostly on the low side."}, "notes": ["The sites of Al are numbered as the structure lists them, and a value without a site is the mean over its atoms.", "The energies are the calculation's own, with no measured line to set their scale. In the supercell, the DFT code's search for a lower state of the electrons was off. Satellites, vibrations and surfaces are left out."], "values": {"binding_energy_from_the_fermi_level_eV": 73.07, "binding_energy_from_the_fermi_level_by_site_eV": {"Al1": 73.04, "Al2": 73.12, "Al3": 73.06}, "counted_from": "the Fermi level"}, "structure": {"cell": {"a": 7.898, "c": 7.837}, "sites": [["Rh", "2c", "1/3", "2/3", 0.25], ["Rh", "6h", 0.8702, 0.7404, 0.25], ["Al", "2a", 0, 0, 0], ["Al", "6h", 0.5282, 0.0564, 0.25], ["Al", "12k", 0.192, 0.384, 0.0596]], "relaxed_in": "r²SCAN", "starting_structure": "a calculated one from the Materials Project"}, "ground_state": {"method": "r²SCAN", "program": "dft", "energy_above_hull_meV_per_atom": 0, "magnetic_order": "none"}, "notes_on_the_results": {"notes": ["The same calculation in plain r²SCAN gives a mean of 74.56 eV. Part of that difference is the core's own, and alike in all of the element's crystals.", "The energies include −0.08 eV, by which a finer search of the k-points moves their zero in the ground state's own functional."]}, "run_times": {"this_property": ["HSE06 single point (28 atoms, 4×4×4 k-mesh): 1.9 min on 16 vCPUs (AMD EPYC).", "HSE06 ΔSCF core-level binding energy from a ground state and a spin-polarised core-hole run (28 atoms, 4×4×4 k-mesh): 5.6 min on 16 vCPUs (AMD EPYC).", "HSE06 ΔSCF core-level binding energy from a ground state and a spin-polarised core-hole run, 2 runs (28 atoms, 4×4×4 k-mesh): 5.0 to 6.5 min each on 32 vCPUs (AMD EPYC).", "r²SCAN single point (28 atoms, 4×4×4 k-mesh): 8 s on 4 vCPUs (AMD EPYC).", "r²SCAN ΔSCF core-level binding energy from a ground state and a spin-polarised core-hole run, 3 runs (28 atoms, 4×4×4 k-mesh): 56 to 94 s each on 16 vCPUs, summing to 3.4 min.", "Together these used 9.1 vCPU-hours."]}}